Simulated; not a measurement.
{"formula": "ZnMoF6", "space_group": "P-31c", "property": "magnetic ordering temperature, exchange couplings and magnons", "method": {"name": "r²SCAN+U (U = 2.7 eV on Mo) fit to collinear orders' energies, with a classical Monte Carlo", "program": "The DFT code and UppASD 6.0.2", "known_error": "On oxides and fluorides with a U it was mostly too low, and came within a quarter of the measured ordering temperature for 7 of 9 in our first test but only 1 of 11 in a second, where it gave 0.1 to 2 times the measured one, and it was far too high for a ferromagnetic iodide."}, "notes": ["These values belong to the calculated collinear order, which may well not be the real one, and another order would have others.", "The couplings are from the energies of collinear orders, with the relaxed crystal held. 10 runs were made, in cells of up to 32 atoms. The k-meshes have 24 to 48 points.", "The model leaves out anisotropy, which can hold a collinear order against a small gain.", "The Curie–Weiss temperature is much rougher than an ordering temperature, and can have the wrong sign where couplings compete.", "A coupling's neighbours are the number of such pairs that an atom of its first site has, on average.", "With the same couplings, quantum spins S would have mean-field and Curie–Weiss temperatures (S + 1)/S times as large as these classical ones.", "With a U the couplings and magnons may still be too strong. Classical spins order too low, which can hide that in the temperature.", "The remaining notes are on the crystal's structure and ground state.", "The gap in r²SCAN+U may be too narrow, but a U on Mo or W can also open a gap in a crystal that is really a metal.", "r²SCAN+U can choose the wrong magnetic order, or give one to a crystal that really has none."], "caution": "Some of these results are doubtful; see the notes after them.", "structure": {"cell": {"a": 4.979, "c": 9.565}, "sites": [["Zn", "2c", "1/3", "2/3", 0.25], ["Mo", "2b", 0, 0, 0], ["F", "12i", 0.0235, 0.3269, 0.1237]], "relaxed_in": "r²SCAN+U (U = 2.7 eV on Mo)", "starting_structure": "a calculated one from the Alexandria database"}, "values": {"neel_temperature_K": null, "mean_field_temperature_K": null, "curie_weiss_temperature_K": -2.2, "model_keeps_the_order": false, "magnon_bandwidth_meV": null, "mean_spins_with_what_they_induce_μB": {"Mo": 2.0}, "chief_couplings": [{"pair": "Mo–Mo", "distance_Å": 4.78, "neighbours": 2, "spins": "parallel", "J_meV": 0.03}, {"pair": "Mo–Mo", "distance_Å": 4.98, "neighbours": 6, "spins": "67% opposed", "J_meV": -0.09}, {"pair": "Mo–Mo", "distance_Å": 6.9, "neighbours": 6, "spins": "67% opposed", "J_meV": -0.01}]}, "ground_state": {"method": "r²SCAN+U", "program": "dft", "energy_above_hull_meV_per_atom": 6, "magnetic_order": "antiferromagnetic", "kind_of_order_is_decided_in_this_method": false}, "notes_on_the_results": {"notes": ["They are fitted to E = −Σ J e·e over pairs of unit vectors, so a positive J favours parallel spins. There are 3 couplings, out to 6.9 Å, which take in those of longer bonds. The fit has no separate term for one bond within that reach, at 6.90 Å, so its coupling is either missing or taken in by others. The fit misses the energies by 0.00 meV per spin, where those energies span 0.42 meV per spin.", "All of one atom's couplings add up to: Mo +0.28 meV. In such a sum each counts as positive where it favours this order. In the model, parallel spins lie 0.42 meV per spin above this order, with the structure held.", "Cooled in UppASD, the model ends in a spiral or canted state, 0.06 meV per spin below this order. That gain is 30.1% of the cooled state's energy. In that state the Mo–Mo pairs at 4.98 Å that are parallel in this order have a mean cosine of −0.50, and the Mo–Mo pairs at 4.98 Å that are opposed in this order have a mean cosine of −0.50.", "In a classical Monte Carlo (UppASD) the cooled state orders at 0.91 K, against 1.5 K in mean field. Since that state isn't the collinear order that was calculated, neither of its temperatures is given as a value.", "The remaining notes are on the crystal's structure and ground state.", "The crystal lies 6 meV per atom above another structure of this formula, one from the Materials Project in space group R-3.", "The magnetic order is undecided, since the lowest states are too close to rank with confidence.", "The gap depends on the order: in r²SCAN+U and on the same k-points, another state, with a net moment of 2.0 μB per formula unit, has a gap that is 0.06 eV narrower."]}, "run_times": {"this_property": ["r²SCAN+U single point, 8 runs (32 atoms, spin-polarised): from 8 s (24 k-points) to 16 s (48 k-points) on 16 vCPUs, summing to 92 s.", "r²SCAN+U single point, 2 runs (16 atoms, 48 k-points, spin-polarised): 9 s each on 4 vCPUs (AMD EPYC).", "UppASD, classical Heisenberg Monte Carlo temperature scan with the model's ground state (4 spins and 28 couplings per cell, supercells of some thousands of spins): 19 s on 16 vCPUs (Intel Xeon).", "Together these used 31 vCPU-minutes."]}}